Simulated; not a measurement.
{"formula": "Mn3Rh2Se8", "space_group": "C2/m", "property": "electronic permittivity and Born charges", "method": {"name": "HSE06 perturbation theory, with the ions held, on the structure from r²SCAN, in its magnetic order", "program": "dft", "known_error": "In our tests of HSE06 on 15 magnetic insulators, beside four in which it gave no value or didn't finish, the electronic permittivity was typically 6% from the measured one, and no crystal's mean error was much over 10%, except in two compounds of Eu, whose values were 20 and 51% too high."}, "notes": ["The indices and the reflectance, at normal incidence, hold well below the gap and above the vibrations, and the polarisability is by Clausius and Mossotti's relation. A single permittivity is a mean over directions, and the single index and the reflectance follow from the mean electronic permittivity. The principal indices are listed lowest first, and the birefringence is their spread.", "Tensors have x along a and y in the plane of a and b, and a Born tensor is that of the atom at its site's listed position, with a row for each direction of the field. An element's sites are numbered in the structure's order.", "The structure's stability wasn't tested in HSE06.", "The remaining notes are on the crystal's structure and ground state.", "r²SCAN can choose the wrong magnetic order, or give one to a crystal that really has none."], "caution": "Some of these results are doubtful; see the notes after them.", "values": {"electronic_permittivity": 16.4, "refractive_index": 4.05, "principal_refractive_indices": [3.006, 4.336, 4.613], "birefringence": 1.607, "reflectance_below_the_gap": 0.364, "electronic_polarisability_Å3_per_formula_unit": 56.5, "electronic_permittivity_tensor": [[18.8, 0, -0.4], [0, 21.3, 0], [-0.4, 0, 9.05]], "born_charges_e": [{"site": "Mn1", "mean": 3.41, "tensor": [[2.65, 0, -0.07], [0, 2.51, 0], [-0.07, 0, 5.09]]}, {"site": "Mn2", "mean": 2.2, "tensor": [[2.88, 0, -0.01], [0, 3.75, 0], [-0.03, 0, -0.03]]}, {"site": "Rh", "mean": 1.48, "tensor": [[2.3, 0, 0.08], [0, 2.0, 0], [0.05, 0, 0.14]]}, {"site": "Se1", "mean": -1.78, "tensor": [[-2.08, 0, 1.01], [0, -2.53, 0], [0.42, 0, -0.73]]}, {"site": "Se2", "mean": -0.96, "tensor": [[-1.16, 0, 0.03], [0, -1.62, 0], [0.01, 0, -0.09]]}, {"site": "Se3", "mean": -1.32, "tensor": [[-1.63, -0.34, -0.54], [-0.05, -1.42, -0.55], [-0.2, -0.5, -0.92]]}]}, "structure": {"cell": {"a": 12.614, "b": 7.272, "c": 6.535, "beta": 109.35}, "sites": [["Mn", "2a", 0, 0, 0], ["Mn", "4h", 0, 0.2515, 0.5], ["Rh", "4i", 0.2512, 0, 0.5118], ["Se", "4i", 0.118, 0, 0.728], ["Se", "4i", 0.3775, 0, 0.2857], ["Se", "8j", 0.1284, 0.2403, 0.2819]], "relaxed_in": "r²SCAN", "starting_structure": "a calculated one from the Alexandria database"}, "ground_state": {"method": "r²SCAN", "program": "dft", "energy_above_hull_meV_per_atom": 73, "magnetic_order": "antiferromagnetic"}, "notes_on_the_results": {"notes": ["Those differ slightly, which adds to the error of any difference between the runs, and can by itself fail a check.", "The field's first k-mesh was too coarse, so HSE06's response is from a finer one.", "Where the gap without exact exchange is narrow or closed, as it is here, HSE06's electronic permittivity can be far off.", "The remaining notes are on the crystal's structure and ground state.", "Without a U, the gap in r²SCAN of a compound with moments on an open d shell can be several times too narrow."]}, "run_times": {"this_property": ["HSE06 single point (26 atoms, 16 k-points, spin-polarised): 80 s on 16 vCPUs (AMD EPYC).", "HSE06 DFPT permittivity and Born charges with their ground state (26 atoms, 16 k-points, spin-polarised): 3.0 h on 32 vCPUs (Intel Xeon).", "PBEsol+U single point, 6 runs (26 atoms, 24 k-points, spin-polarised): 34 to 93 s each on 4 vCPUs (Intel Xeon), summing to 7.0 min.", "PBEsol+U single point, 2 runs (26 atoms, spin-polarised): 28 s (75 k-points) and 64 s (168 k-points) on 16 vCPUs (Intel Xeon).", "PBEsol+U search for the lowest filling of the orbitals (26 atoms, 4 k-points, spin-polarised, light settings): 2.4 min on 4 vCPUs (Intel Xeon).", "PBEsol+U single point with band energies, 3 runs (26 atoms, 168 k-points, spin-polarised): from 55 s (bands at 9 k-points) to 3.2 min (bands at 121 k-points) on 16 vCPUs (Intel Xeon), summing to 5.6 min.", "HSE06 DFPT permittivity and Born charges with their ground state (26 atoms, 75 k-points, further k-points of its own for the field's response, spin-polarised): 3.0 h on 32 vCPUs (Intel Xeon).", "Together these used 195 vCPU-hours."]}}